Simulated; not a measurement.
{"formula": "Ba2Pt3AgIn4", "space_group": "P-4m2", "property": "orbital make-up of the electronic states", "method": {"name": "r²SCAN, with Löwdin's projections of the states", "program": "our DFT code", "known_error": "In our tests on 61 crystals, our DFT code and VASP agreed within 0.05 eV on a centre and 1 point on a share nine times in ten, but another choice of orbitals often changes a share by 10 to 60% of itself, and typically moves a centre by 0.1 eV, or by 0.3 for an early metal's d and 0.7 for a metal's p."}, "notes": ["Our DFT code projects the states on free atoms' orbitals, made orthogonal by Löwdin's method, and our own script averages over energy, so counts and shares are approximate.", "A shell's centre is the mean energy of the middle 80% of its filled states, over all its element's atoms, and its marks are the means around their 10% and 90% points. Its count includes its share of the bonds, so a formally empty shell has one too.", "Energies are from the Fermi level, and states are counted down to −12 eV, or −17 for Ba 5p, In 5s and In 5p. A shell may have gaps between its marks, so its centre is a mean and needn't be a level. Weight in a distant band can pull a mark far out, and the centre too.", "Densities of states are of both spins, and are converged to about 5%, except beside narrow peaks and in dips. Those at the Fermi level are averaged over about 0.1 eV, so beside a steep edge they take in its tail.", "The rest of the states lies in shells that aren't named, such as most elements' outer s, or in no orbital, as between the atoms. Most metals' empty p shells aren't projected on, so their neighbours' counts and shares take in part of that weight.", "The empty d shell of Ba is projected on for the shares, and not for the counts.", "The d shell of Ba is wide enough to take in part of the neighbours' states, so its weight at the Fermi level can be too high.", "These states are calculated without spin–orbit coupling, which would split Ba 5p, In 5p and Pt 5d."], "structure": {"cell": {"a": 4.863, "c": 10.578}, "sites": [["Ba", "2g", 0, 0.5, 0.2423], ["Pt", "1a", 0, 0, 0], ["Pt", "2g", 0, 0.5, 0.623], ["Ag", "1b", 0.5, 0.5, 0], ["In", "1c", 0.5, 0.5, 0.5], ["In", "1d", 0, 0, 0.5], ["In", "2g", 0, 0.5, 0.8774]], "relaxed_in": "r²SCAN", "starting_structure": "a calculated one from the Alexandria database"}, "values": {"filled_shells": {"Ba 5p": {"electrons_per_atom": 6.0, "centre_eV": -13.64, "lower_mark_eV": -13.8, "upper_mark_eV": -13.1}, "Pt 5d": {"electrons_per_atom": 9.2, "centre_eV": -2.91, "lower_mark_eV": -4.0, "upper_mark_eV": -1.9}, "Ag 4d": {"electrons_per_atom": 9.8, "centre_eV": -5.28, "lower_mark_eV": -6.0, "upper_mark_eV": -4.5}, "In 5s": {"electrons_per_atom": 1.4, "centre_eV": -5.57, "lower_mark_eV": -7.6, "upper_mark_eV": -1.2}, "In 5p": {"electrons_per_atom": 2.2, "centre_eV": -2.77, "lower_mark_eV": -6.9, "upper_mark_eV": -0.3}}, "states_at_the_fermi_level_per_eV_per_atom": 0.53, "mean_states_per_eV_per_atom_in_ranges_from_the_fermi_level": {"−1.5 to 0 eV": 0.41, "−0.3 to 0 eV": 0.53, "0 to 0.3 eV": 0.52, "0 to 1.5 eV": 0.48}, "shares_at_the_fermi_level_percent": {"In 5p": 49, "Ba 5d": 21, "Pt 5d": 14, "In 5s": 6, "Ag 4d": 1, "the rest": 9}, "states_at_the_fermi_level_per_eV_per_atom_of_its_element": {"Ba 5d": 0.56, "Pt 5d": 0.25, "Ag 4d": 0.05, "In 5s": 0.074, "In 5p": 0.65}}, "ground_state": {"method": "r²SCAN", "program": "our DFT code", "energy_above_hull_meV_per_atom": 19, "magnetic_order": "none"}, "repeats": [{"of": "the analysis of the shells", "report": ["Our own script projected VASP's r²SCAN states of our DFT code's structure on free atoms' orbitals, made orthogonal by Löwdin's method, so counts and shares are approximate.", "Filled states per atom, of the shells that this analysis covers, with their centre, and in brackets their mean energies around the 10% and the 90% mark: Ba 5p, 6.0 electrons at −13.64 eV (−13.74 to −13.12); Pt 5d, 9.2 electrons at −2.91 eV (−4.01 to −1.88); Ag 4d, 9.8 electrons at −5.28 eV (−5.99 to −4.46); In 5s, 1.4 electrons at −5.53 eV (−7.59 to −1.22); In 5p, 2.2 electrons at −2.77 eV (−6.93 to −0.29).", "Energies are from the Fermi level, and states are counted down to −12 eV, or −17 for Ba 5p, In 5s and In 5p. A shell may have gaps between its marks, and a little weight in a distant band can pull either one far out."]}, {"of": "the analysis of the Fermi level", "report": ["Our own script projected VASP's r²SCAN states of our DFT code's structure on free atoms' orbitals, made orthogonal by Löwdin's method, so counts and shares are approximate.", "States at the Fermi level, per eV and per atom of each element: Ba 5d 0.574, Pt 5d 0.253, Ag 4d 0.051, In 5s 0.076 and In 5p 0.656. So the states there are 21% Ba 5d, 14% Pt 5d, 1% Ag 4d, 6% In 5s, 49% In 5p and 9% in other orbitals. The d shell of Ba is wide enough to take in part of its neighbours' states, so its share can be too high.", "All the states, of both spins, per eV and atom: 0.536 at the Fermi level. Below it they average 0.533 over 0.3 eV and 0.410 over 1.5 eV, and above it 0.518 and 0.484.", "Within 1.5 eV of the Fermi level, and averaged over about 0.1 eV, that density is highest (0.62) at +0.40 eV. It is lowest (0.27) at −1.20 eV."]}], "notes_on_the_results": {"notes": ["Within 1.5 eV of the Fermi level the density of states, per eV and atom and averaged over about 0.1 eV, is highest (0.62) at +0.40 eV. Within 1.5 eV of the Fermi level it is lowest (0.27) at −1.20 eV."]}, "run_times": {"this_property": ["Our DFT code, r²SCAN single point with density of states, 2 runs (10 atoms, 196 k-points, 1,372-point k-mesh for the density of states): 37 to 42 s each on 16 vCPUs (AMD EPYC).", "Of these, the runs added for the analysis of the shells (methods run: r²SCAN) used 11 vCPU-minutes.", "Of these, the runs added for the analysis of the Fermi level (methods run: r²SCAN) used 9.9 vCPU-minutes.", "A calculation may also rest on runs that weren't added for it."]}}